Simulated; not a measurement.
{"formula": "Fe2CrGa", "space_group": "Fm-3m", "property": "Bader charges", "method": {"name": "r²SCAN, with Bader's analysis of the density", "program": "our DFT code", "known_error": "In our tests on over 100 crystals, our DFT code's and VASP's mean charges of an element differed by 0.01 e in the median, and by about 0.3 e at most, in perchlorates, where our DFT code's match a calculation with all the electrons."}, "notes": ["A Bader charge is not an oxidation state: in a salt it's usually smaller, and in an alloy it also counts how the atoms share the space.", "Our own script averages the atoms' charges, and gives any maximum of the density on a bond between two like atoms of a non-metal or metalloid to those atoms.", "Electrons between the atoms, as in an electride, count as an atom's unless the density has a maximum there.", "The remaining notes are on the crystal's structure and ground state.", "r²SCAN puts the magnetic metals Cr, Fe and Co too low in energy beside many of their compounds, so one that has been made can seem unstable, most of all where that element is among its competing phases.", "r²SCAN can give a metal moments that are too large, or that the real one lacks, and can choose the wrong order."], "caution": "The crystal's structure or ground state is in some doubt; see the notes after the results.", "values": {"mean_charges_e": {"Fe": -0.14, "Cr": 0.44, "Ga": -0.17}, "mean_basin_volumes_Å3": {"Fe": 12.2, "Cr": 11.1, "Ga": 13.2}}, "structure": {"cell": {"a": 5.802}, "sites": [["Fe", "8c", 0.25, 0.25, 0.25], ["Cr", "4a", 0, 0, 0], ["Ga", "4b", 0.5, 0.5, 0.5]], "relaxed_in": "r²SCAN", "starting_structure": "a calculated one from the Alexandria database"}, "ground_state": {"method": "r²SCAN", "program": "our DFT code", "energy_above_hull_meV_per_atom": 189, "magnetic_order": "antiferromagnetic"}, "notes_on_the_results": {"notes": ["The remaining notes are on the crystal's structure and ground state.", "In its magnetic order, a distortion strains the crystal by up to 2.3% and shifts atoms by up to 0.07 Å, which is averaged out in the structure that is given."]}, "run_times": {"this_property": ["Our DFT code, r²SCAN single point with Bader charges (8 atoms, 864 k-points, spin-polarised): 3.5 min on 4 vCPUs (Intel Xeon)."]}}